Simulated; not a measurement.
{"formula": "Li3Rh2US6", "space_group": "C2/m", "property": "magnetic ordering temperature, exchange couplings and magnons", "method": {"name": "r²SCAN fit to collinear orders' energies, with a classical Monte Carlo", "program": "The DFT code and UppASD 6.0.2", "known_error": "Our tests had too few crystals with such spins to give its error."}, "notes": ["These values belong to the calculated collinear order, which may well not be the real one, and another order would have others.", "The couplings are from the energies of collinear orders, with the relaxed crystal held. 10 runs were made, in cells of up to 24 atoms. The k-meshes have 90 to 108 points.", "The Curie–Weiss temperature is much rougher than an ordering temperature, and can have the wrong sign where couplings compete.", "With the same couplings, quantum spins S would have mean-field and Curie–Weiss temperatures (S + 1)/S times as large as these classical ones.", "The remaining notes are on the crystal's structure and ground state.", "A partly filled 5f shell has several states in r²SCAN, and a calculation can end in one that is up to 0.1 eV per atom above the lowest, with another gap and another ranking of the magnetic orders.", "The ground state's moments on uranium are the spins alone, without the orbital moments that spin–orbit coupling brings. The real moments on uranium, and their order, may be quite different, or they may vanish.", "r²SCAN puts the filled 5f levels of uranium too high and the empty ones too low, so the real gap may be much wider than r²SCAN's.", "r²SCAN can choose the wrong magnetic order, or give one to a crystal that really has none."], "caution": "Some of these results are doubtful; see the notes after them.", "structure": {"cell": {"a": 6.181, "b": 10.688, "c": 6.524, "beta": 108.25}, "sites": [["Li", "2a", 0, 0, 0], ["Li", "4g", 0, 0.334, 0], ["Rh", "4h", 0, 0.1671, 0.5], ["U", "2d", 0, 0.5, 0.5], ["S", "4i", 0.2112, 0, 0.7344], ["S", "8j", 0.2392, 0.1838, 0.2676]], "relaxed_in": "r²SCAN", "starting_structure": "a calculated one from the Alexandria database"}, "values": {"neel_temperature_K": null}, "ground_state": {"method": "r²SCAN", "program": "dft", "energy_above_hull_meV_per_atom": 33, "magnetic_order": "antiferromagnetic"}, "notes_on_the_results": {"notes": ["Because of the f moments of U, none of the figures below is given as a value.", "They are fitted to E = −Σ J e·e over pairs of unit vectors, so a positive J favours parallel spins. There are 5 couplings, out to 8.2 Å, which take in those of longer bonds. They have as many terms as there are energies, so nothing tests the fit. The spins are U 3.0 μB, by the orders' net moments. In this method it is a metal, whose couplings can reach much further than these cells show, so the fit is rougher than an insulator's. Spin–orbit coupling is left out, and the functional describes the f moments of U badly, so what follows may be far from the truth.", "The chief couplings in meV, each with the first atom's number of such neighbours and how their spins lie: U–U −4.17 (4 at 6.18 Å, opposed), −3.34 (2 at 6.18 Å, parallel), +1.08 (2 at 6.52 Å, parallel), +0.11 (2 at 7.45 Å, parallel), −0.31 (4 at 8.25 Å, opposed).", "All of one atom's couplings add up to: U +13.6 meV. In such a sum each counts as positive where it favours this order. In the model, parallel spins lie 18 meV per spin above this order, with the structure held.", "Cooled in UppASD, the model ends in a spiral or canted state, 0.71 meV per spin below this order. That gain is 9.5% of the cooled state's energy. In that state the U–U pairs at 6.18 Å that are parallel in this order have a mean cosine of −0.14, and the U–U pairs at 6.18 Å that are opposed in this order have a mean cosine of −0.66.", "In a classical Monte Carlo (UppASD) the cooled state orders at 31 K, against 58 K in mean field. That state isn't the collinear order that was calculated. The Curie–Weiss temperature is −86 K."]}, "run_times": {"this_property": ["r²SCAN single point, 10 runs (24 atoms, spin-polarised): from 26 s (90 k-points) to 1.7 min (108 k-points) on 16 vCPUs (Intel Xeon), summing to 9.8 min.", "UppASD, classical Heisenberg Monte Carlo temperature scan with the model's ground state (2 spins and 14 couplings per cell, supercells of some thousands of spins): 44 s on 16 vCPUs (AMD EPYC).", "Together these used 2.8 vCPU-hours."]}}